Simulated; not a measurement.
{"formula": "Gd(NO3)(OH)2", "space_group": "P2_1", "property": "relaxed structure and ground state", "method": {"name": "r²SCAN+D4", "program": "dft", "in_general": "The crystal is relaxed with density functional theory in a plane-wave PAW code, using r²SCAN+D4, with spin. That is r²SCAN, a meta-GGA functional, with the D4 correction for dispersion forces. DFT starts from a learned potential's guess (PET-MAD or PET-OMat) where that lies near the starting structure, and from the starting structure too where the guess goes far. A few collinear magnetic orders are tried wherever a moment survives, and the relaxation keeps the starting symmetry unless such an order lowers it. All this is at 0 K, for perfectly ordered crystals, without zero-point energy, spin–orbit coupling or a Hubbard U. D4 adds an attraction between pairs of atoms, whose strength goes by their elements, their numbers of neighbours and their estimated charges, and a term for triples. For many elements the pairs' strength can change abruptly with the number of neighbours, which put steps of up to 40 meV per atom in the energies of their measured crystals as we scaled the cells. Such steps turned up with Be, Na, Mg, K, Ca, Cr, Mn, Fe, Co, Ni, Rb, Sr, Tc, Ru, Pd, In, Sn, Cs, Ba, Eu, Re, Os, Tl and Pb, though seldom with some of them. Smaller ones, of up to about 7 meV per atom, also turned up with some of the other elements, most often Mo and W."}, "structure": {"cell": {"a": 6.28, "b": 3.716, "c": 7.689, "beta": 96.79}, "sites": [["Gd", "2a", 0.2369, 0, 0.407], ["N", "2a", 0.2794, 0.3743, 0.07], ["H", "2a", 0.0967, 0.9979, 0.7595], ["H", "2a", 0.3348, 0.4803, 0.6908], ["O", "2a", 0.0214, 0.0055, 0.6423], ["O", "2a", 0.1546, 0.1134, 0.08], ["O", "2a", 0.3127, 0.5066, 0.9309], ["O", "2a", 0.3735, 0.4955, 0.2148], ["O", "2a", 0.377, 0.4939, 0.5741]], "relaxed_in": "r²SCAN+D4", "starting_structure": "a measured one from the Crystallography Open Database", "before_relaxation": {"space_group": "P2_1", "cell": {"a": 6.355, "b": 3.723, "c": 7.749, "beta": 96.92}, "sites": [["Gd", "2a", 0.2369, 0, 0.4086], ["N", "2a", 0.2769, 0.3697, 0.0728], ["H", "2a", 0.0838, 0.9987, 0.7533], ["H", "2a", 0.3261, 0.4976, 0.6797], ["O", "2a", 0.02, 0.0097, 0.6403], ["O", "2a", 0.1529, 0.1111, 0.0842], ["O", "2a", 0.3104, 0.5017, 0.9319], ["O", "2a", 0.371, 0.4787, 0.2138], ["O", "2a", 0.3785, 0.5037, 0.5749]]}}, "values": {"volume_Å3_per_atom": 9.9, "density_g_per_cm3": 4.72, "formation_energy_eV_per_atom": -1.639, "band_gap_eV": 4.15, "least_direct_gap_eV": 4.15, "magnetic_order": "antiferromagnetic", "net_spin_moment_μB_per_formula_unit": 0.0, "largest_atomic_spin_moment_μB": 6.89}, "measured": ["Measured at an unlisted temperature: a = 6.355 Å, b = 3.723 Å, c = 7.749 Å and β = 96.92° (Song et al., Chemistry of Materials, 2017; COD 4002700). The relaxed volume is 2.1% smaller. In the measured cell, the relaxed fractional coordinates put every atom but H within 0.06 Å of its measured place, and every H within 0.12 Å. A measured place of H is often rough, above all where it was found with X-rays, which hardly see H and put it too near the atom that it is bonded to."], "notes_on_the_results": {"notes": ["Relaxed Gd(NO₃)(OH)₂: space group P2_1, 18 atoms in the primitive cell, 9.90 Å³ per atom, 4.72 g/cm³", "Neighbours: Gd has 9 O at 2.35 to 2.59 Å. N has 3 O (1 at 1.22, 1 at 1.26 and 1 at 1.28 Å). H1 has 1 O at 0.97 Å, and faces 1 O at 2.49 Å (O–H···O 156°). H2 has 1 O at 0.97 Å, and faces 1 O at 1.87 Å (O–H···O 167°). O1 and O5 have 1 H at 0.97 Å and 3 Gd at 2.35 to 2.48 Å. O2 has 1 N at 1.26 Å and 1 Gd at 2.54 Å. O3 has 1 N at 1.22 Å. O4 has 1 N at 1.28 Å and 2 Gd at 2.57 and 2.59 Å. The shortest Gd–Gd distance is 3.72 Å.", "The strongest bonds, judged by their lengths, form layers, and the shortest contact between those is H–O at 1.87 Å. Between atoms other than H it is O–O at 2.82 Å.", "DFT ends in this structure both from the starting structure and from a learned potential's guess.", "Formation energy: −1.639 eV per atom, from ferromagnetic hcp Gd (space group P6_3/mmc), N₂ molecules, H₂ molecules and O₂ molecules.", "Magnetism: antiferromagnetic, with no net moment. Spins are opposed in all of the Gd–Gd pairs at 3.72 Å and in half at 3.92 Å. The spins form alternating (012) layers, 2.7 Å apart. The moments within atomic spheres, whose radii are about 0.4 of each atom's shortest bond and so grow with it, are Gd ±6.89 μB.", "This is the lowest state found from ten collinear starts. On the structure relaxed from parallel spins, rougher runs with fewer k-points give the states these energies in meV per Gd, by the share of Gd–Gd pairs that are opposed: this order (all at 3.72 Å, half at 3.92 Å, none at 6.28 Å and half at 6.86 Å), −0.9; all at 3.72 Å, half at 3.92 Å, all at 6.28 Å and half at 6.86 Å, −0.9; none at 3.72 Å, all at 3.92 Å, none at 6.28 Å and all at 6.86 Å, −0.5; none at 3.72 Å, all at 3.92 Å, none at 6.28 Å and none at 6.86 Å, −0.5; parallel, 0. With the full k-points, and relaxed only where that promised a gain, this state lies 0.9 meV per Gd below parallel spins. Relaxing this order promised next to no gain, so its structure is the one to which the parallel start relaxed. The list leaves out further states, from −0.4 up.", "Band gap (r²SCAN+D4): 4.15 eV, direct. That is in the zone of the magnetic cell, which is twice as large as the crystal's primitive cell and folds its bands."]}, "run_times": {"this_calculation": ["r²SCAN+D4 single point, 11 runs (spin-polarised): from 10 s (18 atoms, 36 k-points, light settings) to 19 s (18 atoms, 54 k-points) on 4 vCPUs (AMD EPYC), summing to 2.5 min.", "r²SCAN+D4 single point, 4 runs (36 atoms, spin-polarised, light settings): from 7 s (20 k-points) to 13 s (24 k-points) on 16 vCPUs, summing to 39 s.", "r²SCAN+D4 relaxation, 5 runs (spin-polarised): from 13 s (18 atoms, 36 k-points, 6 steps) to 84 s (36 atoms, 120 k-points, 2 steps) on 16 vCPUs, summing to 2.6 min.", "r²SCAN+D4 single point with band energies, 3 runs (36 atoms, 120 k-points, spin-polarised): from 61 s (bands at 60 k-points) to 2.2 min (bands at 45 k-points) on 16 vCPUs, summing to 5.2 min.", "Together these used 2.4 vCPU-hours."]}}